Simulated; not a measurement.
{"formula": "Sc4BiSb3", "space_group": "I4/mmm", "property": "optical response and colour of a metal", "method": {"name": "r²SCAN+rVV10", "program": "dft", "known_error": "In our tests on 21 metals, its reflectance near 633 nm missed the measured one by 4 percentage points in the median, but by 19 to 28 in copper, TiN and AuAl₂, and in an earlier test by 38 in VN."}, "notes": ["The spectrum is that of independent particles, without local fields or spin–orbit coupling. The free electrons' damping isn't calculated, but taken as 0.1 eV. The transitions between bands are smeared by 0.1 eV, and their lifetimes, which would smooth peaks and dips, are left out.", "A reflectance is a flat surface's at normal incidence, and the colour is that of its mirror reflection in daylight. They and ε are means over polarisations. The film is free-standing and has that mean ε, and the sunlight is AM1.5G. The sphere is far smaller than the wavelength, and a value for a range is a mean over photon energy.", "The lowest plasmon is taken as the first energy at which ε₁ rises through zero with an ε₂ under 2, or under 5 if that zero is sharp. The strongest peak of energy loss can lie far higher. Over 8 eV ε₁ often grazes zero, so the plasmon can be many eV wide, and another zero could have counted. Its energy hasn't been tested against measurement."], "structure": {"cell": {"a": 5.892, "c": 11.774}, "sites": [["Sc", "4c", 0, 0.5, 0], ["Sc", "4e", 0, 0, 0.2529], ["Bi", "2a", 0, 0, 0], ["Sb", "2b", 0, 0, 0.5], ["Sb", "4d", 0, 0.5, 0.25]], "relaxed_in": "r²SCAN+rVV10", "starting_structure": "a calculated one from the Alexandria database"}, "values": {"unscreened_plasma_energy_of_free_electrons_eV": 2.63, "polarisation_of_plasmon_and_onset": "none, as they are those of the mean ε", "lowest_plasmon_eV": 15.58, "interband_onset_eV": null, "reflectance_percent": {"450 nm": 45, "550 nm": 44, "633 nm": 45, "650 nm": 45}, "permittivity_at_633_nm": {"ε1": 8.2, "ε2": 16}, "interband_ε2": {"0.5 eV": 5.0, "0.75 eV": 4.6, "1 eV": 14, "1.25 eV": 17, "1.5 eV": 18, "2 eV": 16, "3 eV": 15, "5 eV": 7.3}, "colour_CIELAB": {"L*": 73, "a*": 1, "b*": 0, "C*": 1}, "sunlight_absorbed_by_an_opaque_piece_percent": 55, "daylight_through_a_10_nm_film_percent": 28, "width_of_hyperbolic_range_eV": 0.0, "absorption_of_a_small_sphere_in_water_um2_per_um3": {"400 to 700 nm": 12, "700 to 1350 nm": 4.3}, "mean_interband_ε2_from_800_to_2500_nm": 12}, "ground_state": {"method": "r²SCAN+rVV10", "program": "dft", "energy_above_hull_meV_per_atom": 5, "magnetic_order": "none"}, "notes_on_the_results": {"notes": ["The free electrons' plasma energy is 2.63 eV (2.6 across c and 2.7 along c). The mean ε₁ first rises through zero at 0.58 eV, but with an ε₂ of 6.6 that is too damped to count as a plasmon. The lowest zero that is sharp, or has little loss, is the plasmon at 15.58 eV.", "Up to 8 eV, the mean ε₂ of the transitions between bands has local peaks of 18 at 1.4 eV, 9.3 at 5.9 eV and 6.8 at 7.2 eV. It is already over 1 at 0.3 eV, the lowest energy that is looked at, so no onset is given. A clear window, in which it stays under 1 just above the plasmon, is looked for only where the plasmon lies under 5 eV.", "Between 0.5 and 5 eV, a small sphere of it in water absorbs with its most prominent peak at 0.56 eV, where its cross-section for each volume is 8.0 μm² per μm³ and ε is −2.3 + 7.3i for the polarisation that absorbs most. By 5 eV that cross-section has risen further, to 64. The sphere's plasmon needs ε₁ near −3.5 and a small ε₂."]}, "run_times": {"this_property": ["r²SCAN+rVV10 single point with independent-particle optics (8 atoms, 288 k-points, 144-point k-mesh for the optics, 131 bands, k·p interpolation between the k-points): 87 s on 4 vCPUs (AMD EPYC)."]}}